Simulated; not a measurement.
{"formula": "Rb2Ca(SeO3)2", "space_group": "R-3m", "property": "electric field gradients and quadrupole couplings", "method": {"name": "r²SCAN", "program": "dft", "known_error": "In our tests on 74 crystals, 83 quadrupole couplings of various elements lay typically 10% from the measured ones, and within 25% four times in five, though small ones can be far off."}, "notes": ["The gradients are for atoms at rest. Vzz is the tensor's principal value of largest size. A coupling is the size of eQVzz/h, for the isotope's tabulated quadrupole moment Q (Stone, IAEA, INDC(NDS)-0833, 2021).", "The remaining notes are on the crystal's structure and ground state.", "The gap in r²SCAN is typically 20 to 30% too narrow, by our tests."], "structure": {"cell": {"a": 5.831, "c": 19.765}, "sites": [["Rb", "6c", 0, 0, 0.1972], ["Ca", "3a", 0, 0, 0], ["Se", "6c", 0, 0, 0.3746], ["O", "18h", 0.1532, 0.8468, 0.59]], "relaxed_in": "r²SCAN", "starting_structure": "a calculated one, made by putting other elements into a structure from the Materials Project or the Crystallography Open Database and relaxing it with the learned potential PET-OMat"}, "values": {"sites": {"Rb": {"Vzz_1e21_V_per_m2": -0.71, "asymmetry": 0.0, "Vzz_axis": "along c", "isotope": "87Rb", "quadrupole_coupling_size_MHz": 2.28, "highest_NQR_line_MHz": 1.14}, "Ca": {"Vzz_1e21_V_per_m2": -1.27, "asymmetry": 0.0, "isotope": "43Ca", "quadrupole_coupling_size_MHz": 1.26, "highest_NQR_line_MHz": 0.269}, "Se": {"Vzz_1e21_V_per_m2": -33.5, "asymmetry": 0.0}, "O": {"Vzz_1e21_V_per_m2": 13.5, "asymmetry": 0.09, "isotope": "17O", "quadrupole_coupling_size_MHz": 8.35, "highest_NQR_line_MHz": 2.5}}}, "ground_state": {"method": "r²SCAN", "program": "dft", "energy_above_hull_meV_per_atom": 0, "magnetic_order": "none"}, "run_times": {"this_property": ["r²SCAN single point with electric field gradients (11 atoms, 200 k-points): 13 s on 4 vCPUs (Intel Xeon)."]}}